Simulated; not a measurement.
{"formula": "Y4Ag3Au", "space_group": "P4/mmm", "property": "surface energy and work function", "of": {"face": "(1 0 0)", "termination": "half a plane of Y, with Ag3Au at 1.81 Å beneath it as cut"}, "method": {"name": "r²SCAN on a slab", "program": "dft", "known_error": "In our r²SCAN tests, work functions were 0.2 eV too low on average and up to 0.7 (37 faces of 16 crystals), and five elements' mean surface energies within 21% of measurement; compounds' are untested."}, "notes": ["The surface stress is rough: in our test on one face of a metal, it went from 0.8 to 1.9 N/m with the mesh and the thickness.", "The cut leaves half of one plane on each side, and a face that ends in a whole plane can have very different values.", "The cut breaks 23.0 Y–Ag (3.13 to 3.16 Å), 11.5 Y–Y (3.51 to 3.65 Å), 7.7 Y–Au (3.10 Å), 5.7 Ag–Ag (3.61 Å) and 1.9 Au–Au (3.61 Å) bonds per nm², for the two new faces together.", "The slab is bare and stoichiometric. A learned potential (PET-OMat) chose its cut and starting positions, from which r²SCAN relaxed it, with its middle held. A reconstruction may have been missed, and no other thickness was tried.", "The values leave out spin–orbit coupling."], "values": {"surface_energy_J_per_m2": 1.43, "work_function_eV": 3.17, "tensile_surface_stress_averaged_over_directions_N_per_m": 0.6, "outer_atoms_move_out_from_slab_middle_A": {"Y": -0.15}}, "structure": {"cell": {"a": 3.614, "c": 14.469}, "sites": [["Y", "2g", 0, 0, 0.126], ["Y", "2g", 0, 0, 0.3786], ["Ag", "1c", 0.5, 0.5, 0], ["Ag", "2h", 0.5, 0.5, 0.2504], ["Au", "1d", 0.5, 0.5, 0.5]], "relaxed_in": "r²SCAN", "starting_structure": "a calculated one from the Alexandria database", "slab": {"atoms": 24, "thickness_A": 10.8, "surface_cell": {"a": 3.61, "b": 14.47, "gamma": 90.0}}}, "ground_state": {"method": "r²SCAN", "program": "dft", "energy_above_hull_meV_per_atom": 6, "magnetic_order": "none"}, "notes_on_the_results": {"notes": ["Another cut of this face gives 1.31 J/m², as the mean of its two sides.", "Another cut of this face gives 1.33 J/m², as the mean of its two sides."]}, "run_times": {"this_property": ["The learned potential PET-OMat, first guess at the structure, which DFT may not use (8 atoms): 7 s on 4 vCPUs (Intel Xeon).", "The learned potential PET-OMat, screening and relaxations of candidate slabs, 3 runs (at most 112 atoms): from 17 s (1 face) to 2.5 min (15 faces) on 16 vCPUs (Intel Xeon), summing to 3.3 min.", "r²SCAN relaxation in a fixed cell, 4 runs (cell with vacuum): from 35 s (24 atoms, 30 k-points, 5 steps) to 76 s (40 atoms, 20 k-points, 4 steps) on 16 vCPUs, summing to 3.8 min.", "r²SCAN relaxation in a fixed cell, 2 runs (8 atoms, 100 k-points, cell with vacuum): 30 s (3 steps) and 36 s (4 steps) on 4 vCPUs (AMD EPYC).", "r²SCAN single point, 5 runs: from 29 s to 40 s (both of those: 24 atoms, 60 k-points, cell with vacuum) on 16 vCPUs (AMD EPYC), summing to 3.0 min.", "r²SCAN single point, 4 runs (8 atoms): from 25 s (1,125 k-points) to 48 s (1,080 k-points) on 4 vCPUs (Intel Xeon), summing to 2.2 min.", "Together these used 2.9 vCPU-hours.", "These runs were for 6 cuts of its faces together."]}}